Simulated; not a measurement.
{"what": "The passage of one In atom through monolayer 1H-MoSe₂ with one Mo vacancy.", "series": ["Metals through monolayer 1H-MoSe₂ with one Mo vacancy (the metal changes)", "In through openings in monolayer 1H-MoSe₂ (the opening changes)", "In through sheets with one metal vacancy (the sheet changes)"], "method": "Plane-wave PAW DFT in our DFT code, with a smooth cutoff about 450 eV, Gaussian smearing of 0.01 eV, a dipole correction and a search for lower electronic states at each minimum and top. Structures, and every value that names no other method, are from r²SCAN+rVV10 on Γ alone, at its own lattice constant. The values of HSE06+rVV10, rev-vdW-DF2, RPBE are single points at those structures, and not their own minima or saddles. HSE06's rVV10 has our DFT code's own fitted damping. RPBE has no dispersion. Each value under energies includes the change that r²SCAN+rVV10 gave on a Γ-centred 3×3 k-mesh. The periodic cell is neutral, with one guest, and the sheet free-standing, with no substrate, metal film or field. Energies are static, with no zero-point or thermal terms, and with collinear spin and no spin–orbit coupling.", "search": "The learned potential PET-MAD-S 1.6 proposed the structures: it dropped the atom on up to ten spots of each face (or of one, where they're alike) and put it at 16 random places in the sheet, all within 2.5 Å of the defect's middle, and relaxed 2 ways through, of which 1 had its minima relaxed in DFT. The minima and tops given here were then relaxed in r²SCAN+rVV10, with every atom free and the cell fixed, the tops by a climbing elastic band. The atom was also dropped into the widest channel in r²SCAN+rVV10 itself. The path is the lowest over all those hops, which may be joined through copies by symmetry. Hops that looked far lower than the highest weren't climbed. No path was tried on which the atom stays behind in place of one of the sheet's, so a lower route may exist.", "lab_check": "The barriers are unchecked, as we found no measured one for a metal's passage through a known opening. Against related measurements, mostly on supported sheets or bulk crystals, r²SCAN+rVV10 missed two of our marks. Taking a top under the free atom's energy plus 0.3 eV as passable, it gave 4 of 5 reported outcomes (3 of them inferred with DFT's help), but not the only one that was blocked, Au at bilayer silica. For K on graphene it gave a binding 46% (0.46 eV) stronger, and a height just over 7% lower, than those on graphite, against marks of 25% and 7%. It met our marks on 6 bond lengths in graphene's holes (1.2% off on average; 4 are EXAFS fits of N-doped carbon powders) and on adatoms' sites and magnetism (5 of 6 right, but not Co's site).", "known_errors": "The search can miss a lower path or minimum. A second one, with other random starts and twice the effort, moved 5 of 58 random cases' barriers by over 0.1 eV: one down by 0.4 eV (53%), and four up by 8 to 14%. Another learned potential led DFT to a barrier over 0.1 eV lower in 2 of 27 (by 4 to 5%), and to such a deeper minimum in 1 of 28 (by 7% of its binding). Cells about twice as large moved 10 barriers by 0.05 eV on average (1.5% of their mean, but 45% of the smallest), and their binding energies by up to 7%, though the cases that depend most on the k-mesh weren't among them. In 4 cases VASP, on the same structures, differed by up to 0.02 eV in the barrier (at most 8%) and up to 0.13 eV in the binding energy (29% of that one).", "definitions": "A minimum counts if the guest has pulled none of the sheet's atoms from its place and lies within 3.3 Å of the defect's axis, or else only where no other was found. A landing is the lowest such one that an atom dropped from that side relaxed into, which can lie within the sheet, or at which the proposed paths stopped at over 2.2 Å from the middle on that side, if the way from there has the same top. A barrier is the path's top over that landing, so it leaves out the energy to get away again afterwards. The binding energy is the free atom's and the empty sheet's, less that of the deepest minimum that counts, which needn't lie on the path. A height is over the sheet's middle plane, as that lies about the atom. The solid metal is tetragonal In.", "empty_sheet": {"cell": "Mo26Se54", "unstrained_lattice_constant_A": 3.304, "faces_are_alike": true, "widest_straight_channel_radius_to_the_nuclei_A": 1.9, "cell_moment_muB": {"r²SCAN+rVV10": 4.0, "HSE06+rVV10": 4.0, "rev-vdW-DF2": 4.0, "RPBE": 4.0}, "highest_filled_and_lowest_empty_level_from_the_upper_vacuum_eV": {"r²SCAN+rVV10": [-5.33, -4.96], "HSE06+rVV10": [-5.62, -4.79]}, "about": "This is the lowest form that was found from starts near the plain cut. One whose atoms have hopped to other sites could be lower.", "largest_move_as_the_opening_relaxed_A": 0.11}, "free_atom_moment_muB": {"r²SCAN+rVV10": 1.0, "HSE06+rVV10": 1.0, "rev-vdW-DF2": 1.0, "RPBE": 1.0}, "outcome": "From above the atom relaxes as far as it does from below, so no barrier was found on the way in. What holds it back is the depth of its minimum. Another drop stopped further out, at a height of 3.9 Å and 2.0 eV higher in r²SCAN+rVV10, and the hop in from there wasn't climbed. In r²SCAN+rVV10 the opening holds the atom 3.5 eV more tightly than the perfect sheet does, so getting away costs more than passing.", "energies": {"barrier_from_above_eV": {"r²SCAN+rVV10": 0.0}, "binding_energy_eV": {"r²SCAN+rVV10": 4.71, "HSE06+rVV10": 5.26, "rev-vdW-DF2": 3.89, "RPBE": 3.15}, "deepest_minimum_over_the_solid_metal_eV": {"r²SCAN+rVV10": -2.07}, "deepest_minimum_over_an_adatom_on_the_perfect_sheet_eV": {"r²SCAN+rVV10": -3.5, "HSE06+rVV10": -3.94, "rev-vdW-DF2": -2.83, "RPBE": -2.67}}, "agreement": {"binding_energy": "The 4 functionals span 2.11 eV (45% of r²SCAN+rVV10's value), and agree on the sign."}, "landing_from_above": {"height_A": 0.01, "nearest_neighbours_A": {"Se": [2.69, 2.69, 2.69, 2.69, 2.7, 2.7]}, "guest_hirshfeld_moment_muB": 0.08, "guest_bader_charge_e": 1.18, "largest_move_of_a_sheet_atom_A": 0.3, "cell_moment_muB": {"r²SCAN+rVV10": 3.0, "HSE06+rVV10": 3.0, "rev-vdW-DF2": 3.0, "RPBE": 3.0}, "highest_filled_and_lowest_empty_level_from_the_upper_vacuum_eV": {"r²SCAN+rVV10": [-5.44, -4.79], "HSE06+rVV10": [-5.71, -4.6]}}, "structures": {"about": "Cartesian positions in Å, from r²SCAN+rVV10, of the guest and of 24 of the sheet's atoms about its way.", "cell": [[14.866, 8.583, 0.0], [-14.866, 8.583, 0.0], [0.0, 0.0, 17.0]], "empty": ["Mo 3.31 0.01 0.00", "Se 4.94 -0.96 1.66", "Se 4.94 -0.96 -1.66", "Se -3.25 1.88 1.64", "Se -3.25 1.88 -1.64", "Se 1.57 -0.91 1.59", "Se 1.57 -0.91 -1.59", "Mo -1.61 2.92 0.00", "Se 0.03 1.91 1.59", "Se 0.03 1.91 -1.59", "Se -1.64 4.80 1.67", "Se -1.64 4.80 -1.67", "Mo 1.69 2.92 0.00", "Se 3.31 1.91 1.66", "Se 3.31 1.91 -1.66", "Mo -1.68 -2.93 0.00", "Se 0.00 -3.82 1.66", "Se 0.00 -3.82 -1.66", "Mo 1.65 -2.88 0.00", "Se 3.30 -3.80 1.66", "Se 3.30 -3.80 -1.66", "Mo -3.33 -0.07 0.00", "Se -1.64 -0.98 1.59", "Se -1.64 -0.98 -1.59"], "landing_from_above": ["In 0.00 0.00 0.01", "Mo 3.44 -0.04 0.00", "Se 5.03 -0.98 1.68", "Se 5.03 -0.98 -1.68", "Se -3.29 1.90 1.64", "Se -3.29 1.90 -1.64", "Se 1.82 -1.05 1.70", "Se 1.81 -1.05 -1.69", "Mo -1.68 3.00 0.00", "Se 0.00 2.10 1.70", "Se 0.00 2.09 -1.69", "Se -1.67 4.85 1.68", "Se -1.67 4.85 -1.68", "Mo 1.68 3.00 0.00", "Se 3.29 1.90 1.64", "Se 3.29 1.90 -1.64", "Mo -1.75 -2.95 0.00", "Se 0.00 -3.80 1.64", "Se 0.00 -3.80 -1.63", "Mo 1.76 -2.95 0.00", "Se 3.37 -3.87 1.68", "Se 3.36 -3.87 -1.68", "Mo -3.44 -0.04 0.00", "Se -1.82 -1.05 1.70", "Se -1.81 -1.05 -1.69"]}, "run_times": ["relaxation with r²SCAN+rVV10 in our DFT code (3 atoms): 7 s on 8 vCPUs (AMD EPYC).", "starting structures, relaxed by the learned potential PET-MAD-S 1.6 (80 atoms): 45 s on 4 vCPUs (AMD EPYC).", "r²SCAN+rVV10 relaxations in our DFT code, with searches for lower electronic states, 26 runs (80 to 81 atoms): 198 to 1,201 s each on 16 vCPUs (AMD EPYC, Intel Xeon).", "a search for resting places and paths, by the learned potential PET-MAD-S 1.6 (81 atoms): 284 s on 8 vCPUs (AMD EPYC).", "single points in our DFT code, with searches for lower electronic states, by r²SCAN+rVV10, rev-vdW-DF2, RPBE, 3 runs (1 to 81 atoms): 237 to 1,484 s each on 16 vCPUs (AMD EPYC).", "HSE06+rVV10 single point in our DFT code, started from r²SCAN+rVV10's, with searches for lower electronic states, 2 runs (1 to 81 atoms): 30 to 54 s each on one H100.", "HSE06+rVV10 single point in our DFT code, started from r²SCAN+rVV10's, with searches for lower electronic states (80 atoms): 81 s on one H200.", "r²SCAN+rVV10 relaxation of the solid metal in our DFT code (1 atoms): 17 s on 8 vCPUs (AMD EPYC)."]}